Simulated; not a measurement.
{"formula": "SrPd3As", "space_group": "P4/nmm", "property": "electric field gradients and quadrupole couplings", "method": {"name": "r²SCAN", "program": "dft", "known_error": "In our tests on 74 crystals, 83 quadrupole couplings of various elements lay typically 10% from the measured ones, and within 25% four times in five, though small ones can be far off."}, "notes": ["The gradients are for atoms at rest. Vzz is the tensor's principal value of largest size. A coupling is the size of eQVzz/h, for the isotope's tabulated quadrupole moment Q (Stone, IAEA, INDC(NDS)-0833, 2021). A site's number counts its element's sites in the structure's order."], "caution": "Some of these results are doubtful; see the notes after them.", "structure": {"origin_choice": 2, "cell": {"a": 5.976, "c": 5.481}, "sites": [["Sr", "2a", 0.75, 0.25, 0], ["Pd", "2c", 0.25, 0.25, 0.1702], ["Pd", "4e", 0, 0, 0.5], ["As", "2c", 0.25, 0.25, 0.7333]], "relaxed_in": "r²SCAN", "starting_structure": "a calculated one, made by putting other elements into a structure from the Materials Project or the Crystallography Open Database and relaxing it with the learned potential PET-OMat"}, "values": {"sites": {"Sr": {"Vzz_1e21_V_per_m2": -0.5, "asymmetry": 0.0, "isotope": "87Sr", "quadrupole_coupling_size_MHz": 3.71, "highest_NQR_line_MHz": 0.618}, "Pd1": {"Vzz_1e21_V_per_m2": null}, "Pd2": {"Vzz_1e21_V_per_m2": null}, "As": {"Vzz_1e21_V_per_m2": -0.3, "asymmetry": 0.0, "Vzz_axis": "along c (towards a neighbouring Pd)", "isotope": "75As", "quadrupole_coupling_size_MHz": 2.23, "highest_NQR_line_MHz": 1.11}}}, "ground_state": {"method": "r²SCAN", "program": "dft", "energy_above_hull_meV_per_atom": 0, "magnetic_order": "none"}, "notes_on_the_results": {"notes": ["In 10²¹ V/m², Vzz comes out as −7.79 (asymmetry 0.00) at Pd1 and +4.04 (asymmetry 0.94) at Pd2. That isn't given as a value, since it's what is left of large parts that cancel, on which our codes have disagreed.", "At As, a coarser mesh of k-points changes the gradient by 11%.", "By Löwdin's projections, As's p orbital along the axis of Vzz holds 1.23 electrons, and the two across it 1.23 each on average. These counts move charge from anions to cations, so they compare only between sites with like neighbours, and to about 0.03 electron. In our tests an imbalance of under 0.2 electron followed the gradient poorly.", "At Sr, a coarser mesh of k-points may change the gradient by up to a quarter, or by 0.04 × 10²¹ V/m² where it is small.", "Where the asymmetry is near 1, Vzz's sign and axis say little."]}, "run_times": {"this_property": ["r²SCAN single point with electric field gradients, 2 runs (10 atoms): 13 s (972 k-points) and 18 s (1,960 k-points) on 16 vCPUs (AMD EPYC).", "r²SCAN single point (10 atoms, 432 k-points): 27 s on 4 vCPUs (AMD EPYC).", "Together these used 10 vCPU-minutes."]}}